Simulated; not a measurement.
{"formula": "AgTe", "space_group": "Pnma", "property": "relaxed structure and ground state", "method": {"name": "RPBE", "program": "dft", "in_general": "The crystal is relaxed with density functional theory in a plane-wave PAW code, using RPBE, a GGA functional, with spin. DFT starts from a learned potential's guess (PET-MAD or PET-OMat) where that lies near the starting structure, and from the starting structure too where the guess goes far. A few collinear magnetic orders are tried wherever a moment survives, and the relaxation keeps the starting symmetry unless such an order lowers it. All this is at 0 K, for perfectly ordered crystals, without zero-point energy, spin–orbit coupling, a Hubbard U or long-range dispersion forces.", "caveats": ["Spin–orbit coupling, which is left out, may narrow or close this gap. In our tests on 257 tellurides, pooled over methods from PBE and r²SCAN to hybrids and G₀W₀, it took 0.2 eV off the gap in the median, and up to 0.6."]}, "structure": {"cell": {"a": 20.712, "b": 9.026, "c": 4.991}, "sites": [["Ag", "4c", 0.0558, 0.25, 0.2225], ["Ag", "4c", 0.3315, 0.25, 0.2288], ["Ag", "8d", 0.0715, -0.0139, 0.595], ["Te", "4c", 0.2359, 0.25, 0.8255], ["Te", "4c", 0.4821, 0.25, 0.7971], ["Te", "8d", 0.1536, 0.0202, 0.048]], "relaxed_in": "RPBE", "starting_structure": "a measured one from the Crystallography Open Database", "before_relaxation": {"space_group": "Pnma", "cell": {"a": 20.1, "b": 8.882, "c": 4.614}, "sites": [["Ag", "4c", 0.0513, 0.25, 0.1669], ["Ag", "4c", 0.3442, 0.25, 0.2433], ["Ag", "8d", 0.0656, 0.0201, 0.6499], ["Te", "4c", 0.2368, 0.25, 0.851], ["Te", "4c", 0.4664, 0.25, 0.8417], ["Te", "8d", 0.1578, 0.0228, 0.0999]]}}, "values": {"volume_Å3_per_atom": 29.16, "density_g_per_cm3": 6.7, "formation_energy_eV_per_atom": -0.054, "band_gap_eV": 0.42, "least_direct_gap_eV": 0.42, "magnetic_order": "none"}, "measured": ["Measured at an unlisted temperature: a = 20.100 Å, b = 8.882 Å and c = 4.614 Å (Bindi et al., American Mineralogist 89, 1043, 2004; COD 9003495). The relaxed volume is 13.3% larger. In the measured cell, the relaxed fractional coordinates put the farthest atom 0.41 Å from its measured place. One Ag atom's 6 nearest Ag in the measured crystal lie at a mean of 3.22 Å, and in the relaxed one the same atoms lie at a mean of 3.50 Å. Either the calculation or the measurement may be at fault, since published coordinates are often much less sure than the cell."], "notes_on_the_results": {"notes": ["Relaxed AgTe: space group Pnma, 32 atoms in the primitive cell, 29.16 Å³ per atom, 6.70 g/cm³", "Neighbours: Ag1 has 4 Te (1 at 2.84, 1 at 3.01 and 2 at 3.03 Å) and 4 Ag (2 at 3.04 and 2 at 3.51 Å). Ag2 has 4 Te (1 at 2.82, 2 at 2.93 and 1 at 3.58 Å) and 2 Ag at 3.00 Å [AgTe₄, all to one side, with angles of 67, 102, 113 and 117°; 1 more Te at 3.79 Å]. Ag3 has 4 Te at 2.83 to 3.23 Å and 4 Ag (3 at 3.00 to 3.12 and 1 at 3.51 Å). Te1 has 2 Ag at 2.82 and 3.58 Å and 2 Te at 2.91 Å. Te2 has 6 Ag at 2.83 to 3.06 Å. Te3 has 4 Ag at 2.85 to 3.23 Å and 1 Te at 2.91 Å.", "DFT ends in this structure from a learned potential's guess, which lay near the starting structure.", "Formation energy: −0.054 eV per atom, from fcc Ag (space group Fm-3m) and trigonal Te (space group P3_121).", "Magnetism: no moments survive from a start with parallel spins.", "Band gap (RPBE): 0.42 eV, direct, at Γ. Spin–orbit coupling, which is left out, may narrow or close this gap. In our tests on 257 tellurides, pooled over methods from PBE and r²SCAN to hybrids and G₀W₀, it took 0.2 eV off the gap in the median, and up to 0.6."]}, "run_times": {"this_calculation": ["The learned potential PET-MAD, first guess at the structure, which DFT may not use (32 atoms): 17 s on 4 vCPUs (Intel Xeon).", "RPBE single point, 2 runs (32 atoms): 61 s (12 k-points, spin-polarised) and 81 s (40 k-points) on 4 vCPUs (Intel Xeon).", "RPBE single point (32 atoms, 64 k-points): 22 s on 16 vCPUs (AMD EPYC).", "RPBE relaxation (32 atoms, 24 k-points, 9 steps): 57 s on 16 vCPUs (AMD EPYC).", "RPBE single point with band energies, 2 runs (32 atoms, 30 k-points): 14 s (bands at 11 k-points) and 79 s (bands at 57 k-points) on 16 vCPUs.", "Together these used 56 vCPU-minutes."]}}